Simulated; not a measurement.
{"formula": "Sr3SnSe4", "space_group": "P4/mmm", "property": "Seebeck coefficient against doping and temperature", "of": {"carriers": "holes"}, "method": {"name": "Boltzmann equation at a constant relaxation time, on r²SCAN's bands with spin–orbit coupling and without rVV10", "program": "The DFT code and BoltzTraP2 26.3.1", "known_error": "In our tests on 18 doped crystals with gaps under 1 eV in r²SCAN, it missed 76 measured coefficients by 24 μV/K in the median, and nine in ten by under 100. Our checks add no k-points between the lines that a note describes, so a value can occasionally be off by several times what they show, above all where many bands cross near an edge, as in a supercell."}, "notes": ["Each mass is that of one parabolic band with as many holes and the same conductivity or Seebeck coefficient. Those are of the holes alone, and count the undoped crystal's own among them.", "While one sign of carrier conducts, the coefficient depends on how the relaxation time changes with energy, and not on its length. The second set of values has scattering in proportion to the density of states, which in doped crystals missed measurements by more, nearly always falling short, and sometimes had the wrong sign.", "Doping only moves the Fermi level in the static crystal's bands, which is crude at 10²¹ per cm³. Phonon drag and polarons are left out, and whether the crystal can be so doped or so heated isn't calculated."], "caution": "Some of these results are doubtful; see the notes after them.", "structure": {"cell": {"a": 4.371, "c": 12.399}, "sites": [["Sr", "1a", 0, 0, 0], ["Sr", "2h", 0.5, 0.5, 0.2531], ["Sn", "1b", 0, 0, 0.5], ["Se", "1c", 0.5, 0.5, 0], ["Se", "1d", 0.5, 0.5, 0.5], ["Se", "2g", 0, 0, 0.2532]], "relaxed_in": "r²SCAN+rVV10", "starting_structure": "a calculated one, made by putting other elements into a structure from the Materials Project or the Crystallography Open Database and relaxing it with the learned potential PET-OMat"}, "values": {"net_doping_per_cm3": [1e+18, 1e+19, 1e+20, 1e+21], "seebeck_coefficient_microvolt_per_K": {"300 K": [410, 214, 49, null], "600 K": [474, 278, 95, null], "900 K": [352, 318, 134, null]}, "seebeck_coefficient_with_scattering_by_density_of_states_microvolt_per_K": {"300 K": [387, 195, 32, null], "600 K": [451, 254, 67, null], "900 K": [344, 286, 95, null]}, "seebeck_coefficient_by_axis_microvolt_per_K": {"a": {"300 K": [410, 214, 49, null], "600 K": [474, 278, 95, null], "900 K": [352, 318, 134, null]}, "c": {"300 K": [334, 140, 18, null], "600 K": [409, 214, 67, null], "900 K": [328, 301, null, null]}}, "conductivity_over_relaxation_time_1e18_per_ohm_m_s": {"300 K": [0.18, 1.8, 14, null], "600 K": [0.16, 1.5, 13, null], "900 K": [0.19, 1.4, 12, null]}, "conductivity_over_relaxation_time_by_axis_1e18_per_ohm_m_s": {"a": {"300 K": [0.27, 2.6, 21, null], "600 K": [0.24, 2.3, 19, null], "900 K": [0.28, 2.0, 18, null]}, "c": {"300 K": [0.0011, 0.0084, 0.023, null], "600 K": [0.00053, 0.0047, 0.022, null], "900 K": [0.00051, 0.0035, 0.024, null]}}, "undoped_seebeck_coefficient_microvolt_per_K": {"600 K": 37, "900 K": 17}, "undoped_seebeck_coefficient_with_scattering_by_density_of_states_microvolt_per_K": {"600 K": 76, "900 K": 54}, "undoped_seebeck_coefficient_by_axis_microvolt_per_K": {"a": {"600 K": 37, "900 K": 17}, "c": {"600 K": -44, "900 K": 12}}, "undoped_conductivity_over_relaxation_time_1e18_per_ohm_m_s": {"600 K": 0.0075, "900 K": 0.13}, "undoped_conductivity_over_relaxation_time_by_axis_1e18_per_ohm_m_s": {"a": {"600 K": 0.011, "900 K": 0.19}, "c": {"600 K": 2.8e-05, "900 K": 0.00035}}, "undoped_carriers_of_each_sign_per_cm3": {"600 K": 2.5e+16, "900 K": 4.8e+17}, "fermi_level_below_the_valence_band_top_eV": {"300 K": [-0.06, 0.0, 0.14, null], "600 K": [-0.18, -0.05, 0.13, null], "900 K": [-0.3, -0.12, 0.1, null]}, "conductivity_mass_in_electron_masses": {"300 K": [0.16, 0.16, 0.2, null], "600 K": [0.18, 0.18, 0.22, null], "900 K": [0.2, 0.21, 0.24, null]}, "seebeck_mass_in_electron_masses": {"300 K": [0.52, 0.5, 0.36, null], "600 K": [0.43, 0.43, 0.36, null], "900 K": [0.4, 0.4, 0.38, null]}, "highest_power_factor_over_relaxation_time_1e10_W_per_m_K2_s": {"300 K": 8.5, "600 K": 15, "900 K": 26}, "doping_at_that_power_factor_per_cm3": {"300 K": 2e+19, "600 K": 4e+19, "900 K": 8e+20}, "seebeck_coefficient_at_that_power_factor_microvolt_per_K": {"300 K": 169, "600 K": 172, "900 K": 70}, "with_a_coefficient_of_at_least_100_microvolt_per_K": {"highest_power_factor_over_relaxation_time_1e10_W_per_m_K2_s": {"900 K": 22}, "doping_at_that_power_factor_per_cm3": {"900 K": 6e+19}, "seebeck_coefficient_at_that_power_factor_microvolt_per_K": {"900 K": 171}}, "gap_of_these_bands_eV": 0.74}, "ground_state": {"method": "r²SCAN+rVV10", "program": "dft", "energy_above_hull_meV_per_atom": 23, "magnetic_order": "none"}, "notes_on_the_results": {"notes": ["The undoped crystal's own electrons and holes change the coefficient by 10 μV/K or more up to 10¹⁸ per cm³ at 900 K, and the second set's often at heavier doping and lower temperature too. Those values hang on the gap, and on giving electrons and holes the same relaxation time. r²SCAN usually makes a gap too narrow. HSE06 gives these bands a gap of 0.96 eV.", "The bands have a gap of 0.74 eV, against a gap of 0.80 eV without spin–orbit coupling.", "The sums count the calculated bands' states within 1.2 eV of the band edges, with BoltzTraP2's limit on the Fermi function's argument (fd._FD_XMAX) set to 60. For the second set, our script finds the mean squared velocity at each energy in bins of 0.005 meV, on up to eight randomly shifted k-meshes.", "BoltzTraP2 interpolated the bands from 361 k-points that symmetry leaves distinct, and misses further points near the edges by about 1 meV. The crystal's lattice planes lie up to 12.4 Å apart, so each k-point near a band edge was put on a line of 16 across the zone, at right angles to those planes. As a check, the sums were repeated with lines of half as many, and with a Fourier series that is smoother from one line to the next, each time with other random shifts. That changes the given tables of Seebeck coefficients and conductivities by 5% or less, with a coefficient's size taken as at least 86 μV/K and at most 500. Any that it changes by over 5%, or doesn't give, is null, as is an axis's coefficient wherever its conductivity is. So is any mass or power factor that rests on one, or itself changes by over 10%, or whose best doping isn't settled.", "The undoped values hang on the gap, and the coefficient above all on the assumption that electrons and holes have the same relaxation time. At 600 K they hold only for a perfect crystal, since a real one's defects can outnumber so few carriers. At 300 K so few carriers cross the gap that they aren't given.", "A Seebeck coefficient is also null where the Fermi level would lie over 0.5 eV beyond the gap, which wasn't calculated.", "The values without an axis are for grains of all orientations side by side. It can conduct under 5% as well along c as it does at best, so the coefficient there is of little use, and a few carriers of the other sign can set it.", "The highest power factor is sought among the dopings of 10¹⁷ to 10²¹ per cm³ that give the coefficient the carriers' own sign, and leave the Fermi level within 0.5 eV of the gap. At 900 K it is still rising at one of those limits. At 900 K its coefficient is under 100 μV/K in size, so the carriers' own conduction of heat would leave a poor thermoelectric.", "The remaining notes are on the crystal's structure and ground state.", "At its size, the gap in r²SCAN+rVV10 is typically 20 to 40% too narrow, by our tests, and can be under half the real one."]}, "run_times": {"this_property": ["r²SCAN single point, 2 runs (8 atoms): 6 s (36 k-points) and 9 s (144 k-points) on 4 vCPUs (AMD EPYC).", "r²SCAN single point with band energies, 2 runs (8 atoms, 100 k-points): 9 s (bands at 16 k-points) and 17 s (bands at 69 k-points) on 4 vCPUs (AMD EPYC).", "r²SCAN+SOC single point with band energies, 4 runs (8 atoms, 100 k-points): from 8 s (bands at 26 k-points) to 38 s (bands at 86 k-points) on 16 vCPUs (Intel Xeon), summing to 83 s.", "r²SCAN+SOC single point with band energies (8 atoms, 100 k-points, bands at 160 k-points): 3.7 min on 4 vCPUs (Intel Xeon).", "BoltzTraP2, band interpolation and Boltzmann transport, 3 runs (8 atoms, 3 bands): from 9 s (246 irreducible k-points) to 11 s (361 irreducible k-points) on 4 vCPUs (AMD EPYC), summing to 29 s.", "Together these used 42 vCPU-minutes."]}}